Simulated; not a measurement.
{"formula": "Ba3PtGa3", "space_group": "C2/m", "property": "electric field gradients and quadrupole couplings", "method": {"name": "r²SCAN", "program": "dft", "known_error": "These runs use the DFT code's usual PAW data, as the ground state did."}, "notes": ["The gradients are for atoms at rest. Vzz is the tensor's principal value of largest size. A coupling is the size of eQVzz/h, for the isotope's tabulated quadrupole moment Q (Stone, IAEA, INDC(NDS)-0833, 2021). A site's number counts its element's sites in the structure's order.", "Spin–orbit coupling is left out, which can move the gradients at and beside Pt. In our tests it moved some heavy elements' by next to nothing, and Bi's in Bi₂Se₃ by over half.", "We haven't compared a gradient at Pt with measurement, so the known error doesn't cover it.", "The gradients are those of the magnetic state, whose order, uneven filling of the orbitals or slight distortion can give a site a gradient or an asymmetry that the structure's symmetry forbids. Where it makes a site's atoms differ, the largest is given. An NQR line leaves out the hyperfine field of that order, which would split it."], "caution": "Some of these results are doubtful; see the notes after them.", "structure": {"cell": {"a": 12.782, "b": 4.566, "c": 15.867, "beta": 110.44}, "sites": [["Ba", "4i", 0.0163, 0, 0.3897], ["Ba", "4i", 0.1048, 0, 0.9216], ["Ba", "4i", 0.2491, 0, 0.2381], ["Pt", "4i", 0.2709, 0, 0.6097], ["Ga", "4i", 0.3051, 0, 0.4602], ["Ga", "4i", 0.4015, 0, 0.9185], ["Ga", "4i", 0.4442, 0, 0.7585]], "relaxed_in": "r²SCAN", "starting_structure": "a calculated one from the Alexandria database"}, "values": {"sites": {"Ba1": {"Vzz_1e21_V_per_m2": 7.34, "asymmetry": 0.85, "isotope": "137Ba", "quadrupole_coupling_size_MHz": 41.9, "highest_NQR_line_MHz": 23.3}, "Ba2": {"Vzz_1e21_V_per_m2": -4.1, "asymmetry": 0.08, "isotope": "137Ba", "quadrupole_coupling_size_MHz": 23.4, "highest_NQR_line_MHz": 11.7}, "Ba3": {"Vzz_1e21_V_per_m2": -5.68, "asymmetry": 0.33, "isotope": "137Ba", "quadrupole_coupling_size_MHz": 32.4, "highest_NQR_line_MHz": 16.5}, "Pt": {"Vzz_1e21_V_per_m2": 16.0, "asymmetry": 0.6, "Vzz_axis": "at 25° to its shortest bond (to Ga)"}, "Ga1": {"Vzz_1e21_V_per_m2": -6.1, "asymmetry": 0.85, "isotope": "69Ga", "quadrupole_coupling_size_MHz": 25.2, "highest_NQR_line_MHz": 14.0}, "Ga2": {"Vzz_1e21_V_per_m2": 4.59, "asymmetry": 0.83, "isotope": "69Ga", "quadrupole_coupling_size_MHz": 19.0, "highest_NQR_line_MHz": 10.5}, "Ga3": {"Vzz_1e21_V_per_m2": 6.1, "asymmetry": 0.27, "isotope": "69Ga", "quadrupole_coupling_size_MHz": 25.2, "highest_NQR_line_MHz": 12.8}}}, "ground_state": {"method": "r²SCAN", "program": "dft", "energy_above_hull_meV_per_atom": 77, "magnetic_order": "antiferromagnetic"}, "notes_on_the_results": {"notes": ["By Löwdin's projections in the DFT code, Pt's d orbitals hold 9.04 electrons, and dxy + dx²−y² − (dxz + dyz)/2 − dz² is −0.06, with z along the axis of Vzz. These counts move charge from anions to cations, so they compare only between sites with like neighbours, and to about 0.03 electron. A positive imbalance makes Vzz more positive, but uneven p orbitals, which aren't counted, often outweigh it.", "The gradient at Pt is what is left of large parts that cancel.", "At Ba1, Ba2, Ba3, Ga1, Ga2 and Ga3, a coarser mesh of k-points may change the gradient by up to a quarter, or by 0.04 × 10²¹ V/m² where it is small.", "Where the asymmetry is near 1, Vzz's sign and axis say little.", "The remaining notes are on the crystal's structure and ground state.", "Only some starts reach its moments, and DFT often gives such a metal moments that the real one lacks, so this one's may not be real."]}, "run_times": {"this_property": ["r²SCAN single point with electric field gradients (28 atoms, 140 k-points, spin-polarised): 5.1 min on 16 vCPUs (Intel Xeon).", "r²SCAN single point with electric field gradients on a coarser k-mesh as a check (28 atoms, 72 k-points, spin-polarised): 3.1 min on 16 vCPUs (Intel Xeon).", "r²SCAN single point (28 atoms, 120 k-points, spin-polarised): 3.3 min on 16 vCPUs (AMD EPYC).", "Together these used 3.1 vCPU-hours."]}}